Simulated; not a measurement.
{"material": "amorphous Be₀.₆La₀.₄O₁.₂ on 4H-SiC", "family": "amorphous insulators on GaN and silicon carbide", "design": {"channel": "4H-SiC", "host": "Be", "guest": "La", "share": 0.4, "nitrogen": 0}, "what": "one cell of amorphous Be₀.₆La₀.₄O₁.₂", "formula": "Be33La22O66", "method": "Quenched from the melt with the learned potential PET-MAD, which also gave the vibrations, and relaxed with its cell in r²SCAN (our DFT code). The gap with vibrations is from one snapshot, so its difference from the gap at rest is noisy. A gap is at Γ. It passes over one filled level for every 20 anions, and up to as many empty ones that are spread over fewer than ten atoms. The optical permittivity is from r²SCAN in VASP.", "check_against_measurements": {"summary": "Barriers for holes were compared with 18 photoemission values from three groups, mostly of simple oxides on GaN. A change of insulator within one group's values was 0.63 eV off, against 1.03 eV for predicting no change, but among the metal oxides alone it was hardly better than predicting no change. Barriers for electrons failed the same check (1.6 eV off, no better than no change), and oxynitrides, the interface's own dipole and the other properties are unchecked.", "properties": {"barrier for holes": {"bar": "missed, with an error in a change of 0.63 eV, where 0.5 was allowed and predicting no change gives 1.03", "least_change_taken_as_resolved": "0.65 eV"}}, "failed": {"barrier for electrons": "an error in a change of 1.63 eV, against a bar of 0.50 and 1.60 for predicting no change"}}, "known_limit": "Against 12 measured cases on GaN and SiC, ten of this method's conduction edges were within about 0.8 eV, as often high as low. MgO's was about 3 eV too low, and that of an oxide of Al and Ti 1.5 eV too high. So a change in the barrier for electrons between insulators was no better than predicting none.", "caveats": ["By our own rule, a cell is partly crystallised if its cations' strongest Bragg peak is over half a perfect crystal's. Glassy ones have 0.15 to 0.4 of it, and some lie between.", "The hybrid's gaps of these glasses can miss those of real films by about 2 eV either way. Silica's is 9.9 eV against a measured 8.9 (Afanas'ev and Stesmans, 2000), and MgO's barriers on GaN are 2.3 eV for holes and 0.1 for electrons, against a measured 1.2 and 2.8 (Supardan and colleagues, 2019)."], "quench_ps": 15.0, "partly_crystallised": false, "density_g_cm3": 4.857, "optical_permittivity_zz": 3.524, "gap_ev": {"r2scan": 4.232, "hse06": 5.281, "dielectric_dependent_pbe0": 6.329, "dielectric_dependent_pbe0_with_vibrations": 6.287}, "cations": {"Be": {"anions_around": 3.515, "median_bond_angstrom": 1.599}, "La": {"anions_around": 7.091, "median_bond_angstrom": 2.504}}, "largest_force_left_ev_angstrom": 0.039, "structure_from_learned_potential": {"lattice_angstrom": [[11.408, 0.0, 0.0], [0.0, 11.408, 0.0], [0.0, 0.0, 11.408]], "sites_fractional": [["O", 0.2124, 0.5641, 0.8758], ["O", 0.6222, 0.5275, 0.6979], ["O", 0.2471, 0.7792, 0.7466], ["O", 0.752, 0.0344, 0.7954], ["O", 0.8544, 0.3989, 0.9655], ["O", 0.356, 0.2541, 0.4379], ["O", 0.715, 0.7237, 0.2832], ["La", 0.6911, 0.0268, 0.2108], ["La", 0.0093, 0.5187, 0.8788], ["La", 0.423, 0.254, 0.2336], ["O", 0.9942, 0.4194, 0.4545], ["O", 0.7069, 0.0851, 0.0181], ["O", 0.8002, 0.5976, 0.8393], ["O", 0.1685, 0.86, 0.2888], ["Be", 0.8465, 0.2903, 0.8786], ["O", 0.5802, 0.7032, 0.8312], ["Be", 0.4149, 0.2764, 0.8581], ["Be", 0.3082, 0.4765, 0.9202], ["La", 0.8791, 0.2023, 0.5466], ["La", 0.9827, 0.885, 0.0164], ["O", 0.636, 0.5801, 0.1153], ["La", 0.2429, 0.5782, 0.6426], ["La", 0.1804, 0.0131, 0.7815], ["Be", 0.6469, 0.7835, 0.5954], ["Be", 0.9295, 0.3883, 0.076], ["La", 0.1533, 0.242, 0.0526], ["Be", 0.3353, 0.6959, 0.3837], ["La", 0.8923, 0.5634, 0.5621], ["O", 0.4875, 0.9854, 0.0665], ["Be", 0.0985, 0.3866, 0.538], ["Be", 0.1739, 0.7386, 0.2283], ["Be", 0.5917, 0.2329, 0.805], ["La", 0.281, 0.9529, 0.1436], ["O", 0.2791, 0.3909, 0.1845], ["La", 0.3651, 0.7106, 0.9071], ["La", 0.4261, 0.561, 0.1862], ["Be", 0.9604, 0.2224, 0.2564], ["O", 0.5004, 0.1721, 0.9181], ["O", 0.221, 0.4361, 0.4863], ["O", 0.8661, 0.1493, 0.32], ["La", 0.085, 0.8288, 0.4666], ["O", 0.9221, 0.6732, 0.0126], ["Be", 0.8301, 0.7001, 0.9201], ["O", 0.909, 0.1646, 0.9246], ["O", 0.2994, 0.3434, 0.8994], ["Be", 0.7032, 0.6373, 0.751], ["La", 0.8726, 0.8933, 0.7054], ["O", 0.5234, 0.429, 0.318], ["O", 0.0751, 0.4495, 0.6784], ["Be", 0.5103, 0.8586, 0.134], ["Be", 0.1134, 0.7686, 0.7461], ["O", 0.4092, 0.9624, 0.8081], ["Be", 0.9913, 0.6564, 0.1265], ["Be", 0.5266, 0.6372, 0.7194], ["O", 0.5136, 0.3478, 0.7951], ["O", 0.1354, 0.0129, 0.0021], ["O", 0.9879, 0.063, 0.7212], ["O", 0.7187, 0.3207, 0.494], ["Be", 0.6396, 0.2089, 0.9996], ["O", 0.6692, 0.8372, 0.4569], ["O", 0.0459, 0.8488, 0.8286], ["Be", 0.7804, 0.1165, 0.9034], ["Be", 0.6662, 0.0423, 0.6866], ["O", 0.7764, 0.5306, 0.3933], ["O", 0.0949, 0.2073, 0.2552], ["O", 0.3358, 0.1798, 0.7671], ["La", 0.6165, 0.9039, 0.9002], ["Be", 0.4445, 0.0932, 0.7869], ["Be", 0.4409, 0.0979, 0.0144], ["La", 0.3972, 0.8732, 0.6104], ["O", 0.6224, 0.908, 0.661], ["O", 0.3975, 0.777, 0.1025], ["O", 0.4157, 0.5272, 0.986], ["O", 0.9143, 0.2939, 0.7467], ["La", 0.1075, 0.4596, 0.2815], ["O", 0.5047, 0.0027, 0.48], ["O", 0.473, 0.692, 0.3597], ["Be", 0.4598, 0.9906, 0.3531], ["O", 0.9485, 0.6, 0.2381], ["Be", 0.6342, 0.9593, 0.5199], ["O", 0.0907, 0.2531, 0.5822], ["O", 0.5279, 0.8976, 0.2754], ["La", 0.5499, 0.2163, 0.5178], ["O", 0.4439, 0.4176, 0.5746], ["O", 0.9954, 0.0194, 0.4591], ["O", 0.2486, 0.641, 0.2874], ["La", 0.1895, 0.1277, 0.4411], ["O", 0.413, 0.5646, 0.7485], ["Be", 0.3404, 0.3727, 0.4969], ["O", 0.6098, 0.3042, 0.091], ["O", 0.8439, 0.9215, 0.3018], ["Be", 0.5847, 0.7868, 0.3464], ["O", 0.598, 0.1737, 0.3143], ["Be", 0.8401, 0.6333, 0.3232], ["O", 0.6378, 0.8184, 0.0897], ["O", 0.1046, 0.7343, 0.1133], ["O", 0.0471, 0.7028, 0.6483], ["O", 0.2144, 0.9737, 0.577], ["O", 0.723, 0.0643, 0.5559], ["O", 0.708, 0.2511, 0.8751], ["O", 0.3497, 0.0528, 0.3078], ["O", 0.3319, 0.1491, 0.0726], ["Be", 0.9759, 0.171, 0.8056], ["Be", 0.241, 0.263, 0.8082], ["Be", 0.9068, 0.0239, 0.3597], ["Be", 0.6729, 0.7035, 0.1544], ["O", 0.8935, 0.7269, 0.428], ["Be", 0.4945, 0.4524, 0.7055], ["O", 0.1115, 0.2379, 0.8195], ["O", 0.2787, 0.7315, 0.4989], ["La", 0.7211, 0.3552, 0.2798], ["O", 0.0582, 0.4292, 0.0566], ["O", 0.5255, 0.7106, 0.6014], ["La", 0.64, 0.4733, 0.9474], ["La", 0.5861, 0.5477, 0.4759], ["Be", 0.7901, 0.8111, 0.3722], ["O", 0.5609, 0.1312, 0.7133], ["O", 0.8147, 0.8313, 0.8953], ["Be", 0.0508, 0.3131, 0.7058], ["O", 0.9094, 0.3296, 0.1926], ["O", 0.7547, 0.7123, 0.6458]]}, "structure_after_r2scan": {"lattice_angstrom": [[11.287, 0.068, -0.137], [0.068, 11.517, -0.114], [-0.137, -0.114, 11.599]], "sites_fractional": [["O", 0.2064, 0.5611, 0.8751], ["O", 0.6192, 0.5274, 0.7119], ["O", 0.2466, 0.782, 0.7464], ["O", 0.7511, 0.0321, 0.8005], ["O", 0.8525, 0.3971, 0.9652], ["O", 0.3594, 0.2549, 0.4396], ["O", 0.7162, 0.7265, 0.2801], ["La", 0.6892, 0.0277, 0.2101], ["La", 0.0068, 0.5126, 0.8787], ["La", 0.4218, 0.2573, 0.2372], ["O", 0.9996, 0.416, 0.4438], ["O", 0.7164, 0.0868, 0.0214], ["O", 0.8006, 0.5951, 0.8389], ["O", 0.1815, 0.8638, 0.2973], ["Be", 0.8452, 0.2888, 0.8785], ["O", 0.5452, 0.7232, 0.8365], ["Be", 0.412, 0.2779, 0.86], ["Be", 0.3033, 0.4749, 0.9235], ["La", 0.8826, 0.1947, 0.5475], ["La", 0.9821, 0.8853, 0.0095], ["O", 0.6346, 0.5883, 0.1082], ["La", 0.2395, 0.5791, 0.6441], ["La", 0.1815, 0.0145, 0.778], ["Be", 0.6475, 0.7752, 0.5953], ["Be", 0.9304, 0.388, 0.0748], ["La", 0.1439, 0.2322, 0.0468], ["Be", 0.3345, 0.6963, 0.3861], ["La", 0.9051, 0.5651, 0.5454], ["O", 0.4883, 0.9914, 0.0701], ["Be", 0.0998, 0.3832, 0.5346], ["Be", 0.1764, 0.7449, 0.2327], ["Be", 0.5886, 0.2307, 0.8099], ["La", 0.2821, 0.9578, 0.1486], ["O", 0.2843, 0.4001, 0.1931], ["La", 0.3571, 0.7095, 0.9123], ["La", 0.4283, 0.5639, 0.1874], ["Be", 0.9658, 0.22, 0.2518], ["O", 0.4959, 0.1706, 0.9169], ["O", 0.2235, 0.4342, 0.4942], ["O", 0.8692, 0.1514, 0.3139], ["La", 0.0876, 0.8344, 0.4651], ["O", 0.9248, 0.6742, 0.0077], ["Be", 0.8295, 0.6995, 0.9167], ["O", 0.9136, 0.1666, 0.9211], ["O", 0.2952, 0.3424, 0.9026], ["Be", 0.7205, 0.6132, 0.7344], ["La", 0.8672, 0.8908, 0.7051], ["O", 0.5279, 0.4317, 0.3171], ["O", 0.067, 0.4493, 0.6747], ["Be", 0.5116, 0.8624, 0.1342], ["Be", 0.112, 0.7724, 0.7419], ["O", 0.4054, 0.9695, 0.8048], ["Be", 0.9867, 0.6629, 0.1266], ["Be", 0.5218, 0.6403, 0.7272], ["O", 0.5114, 0.3475, 0.8], ["O", 0.1365, 0.0119, 0.9992], ["O", 0.982, 0.0629, 0.7156], ["O", 0.7222, 0.3211, 0.4955], ["Be", 0.6497, 0.2103, 0.0053], ["O", 0.6704, 0.831, 0.4608], ["O", 0.044, 0.8522, 0.8238], ["Be", 0.7838, 0.1151, 0.9055], ["Be", 0.6659, 0.0411, 0.691], ["O", 0.7734, 0.5337, 0.387], ["O", 0.1008, 0.1966, 0.2489], ["O", 0.3322, 0.1843, 0.7643], ["La", 0.6108, 0.9077, 0.9017], ["Be", 0.4415, 0.0975, 0.7865], ["Be", 0.439, 0.1021, 0.0152], ["La", 0.4003, 0.8687, 0.6158], ["O", 0.6287, 0.9018, 0.6622], ["O", 0.3968, 0.7842, 0.1037], ["O", 0.412, 0.5261, 0.9891], ["O", 0.9094, 0.292, 0.7451], ["La", 0.109, 0.4615, 0.2749], ["O", 0.5046, 0.9976, 0.484], ["O", 0.4739, 0.6928, 0.3627], ["Be", 0.4621, 0.989, 0.3566], ["O", 0.9418, 0.5992, 0.2298], ["Be", 0.635, 0.9533, 0.5241], ["O", 0.0895, 0.2536, 0.5813], ["O", 0.5292, 0.8975, 0.2766], ["La", 0.5546, 0.2126, 0.5195], ["O", 0.4521, 0.413, 0.5775], ["O", 0.9999, 0.0254, 0.4539], ["O", 0.2465, 0.6428, 0.2885], ["La", 0.1951, 0.1262, 0.4395], ["O", 0.4093, 0.5609, 0.7487], ["Be", 0.3438, 0.3711, 0.5023], ["O", 0.6143, 0.3033, 0.0944], ["O", 0.8383, 0.9249, 0.3096], ["Be", 0.5843, 0.7861, 0.3476], ["O", 0.5996, 0.1731, 0.3182], ["Be", 0.8347, 0.6347, 0.3153], ["O", 0.6406, 0.8246, 0.0908], ["O", 0.0978, 0.7442, 0.1233], ["O", 0.0461, 0.7096, 0.6415], ["O", 0.2184, 0.976, 0.577], ["O", 0.7241, 0.059, 0.5635], ["O", 0.7071, 0.2477, 0.8799], ["O", 0.3535, 0.0567, 0.3096], ["O", 0.3298, 0.1533, 0.0736], ["Be", 0.9733, 0.1716, 0.8003], ["Be", 0.2371, 0.2653, 0.8085], ["Be", 0.9089, 0.0277, 0.3554], ["Be", 0.6742, 0.7091, 0.1514], ["O", 0.8982, 0.7279, 0.4211], ["Be", 0.4932, 0.4504, 0.7094], ["O", 0.1079, 0.2382, 0.8154], ["O", 0.2785, 0.7271, 0.5017], ["La", 0.7281, 0.3506, 0.2852], ["O", 0.0604, 0.4249, 0.0545], ["O", 0.5267, 0.7042, 0.6049], ["La", 0.6385, 0.4725, 0.9492], ["La", 0.5863, 0.5436, 0.4797], ["Be", 0.7911, 0.812, 0.3719], ["O", 0.5595, 0.1305, 0.7152], ["O", 0.8105, 0.8274, 0.8894], ["Be", 0.0463, 0.3142, 0.7021], ["O", 0.9155, 0.3263, 0.1873], ["O", 0.7566, 0.6957, 0.6378]]}, "run_times": ["r²SCAN and HSE06 on the channel's crystal in our DFT code (8 atoms): 8 s on 16 vCPUs (Intel Xeon).", "melt, quench and vibrations of the glass with PET-MAD, 6 runs (121 atoms): 1,888 to 3,531 s each on 4 vCPUs (AMD EPYC, Intel Xeon).", "r²SCAN relaxation of the glass in our DFT code, 6 runs (121 atoms): 125 to 384 s each on 16 vCPUs (AMD EPYC, Intel Xeon).", "levels of the glass in our DFT code, once with HSE06 and twice with dielectric-dependent PBE0, 6 runs (121 atoms): 211 to 753 s each on 16 vCPUs (AMD EPYC, Intel Xeon).", "melt and quench of the insulator on the channel with PET-MAD, 10 runs (290 atoms): 890 to 1,743 s each on 16 vCPUs (AMD EPYC, Intel Xeon).", "r²SCAN relaxation of the stack in our DFT code, 10 runs (386 atoms): 164 to 440 s each on 16 vCPUs (AMD EPYC, Intel Xeon)."]}